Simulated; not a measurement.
{"formula": "C12H14CoF2N2O8", "space_group": "C2/m", "property": "relaxed structure and formation energy", "method": {"name": "r²SCAN+rVV10", "program": "dft", "known_error": "On molecular and organic crystals with hydrogen in our tests, none with a Hubbard U, it put 14 formation energies 0.1 eV per atom below their measured enthalpies, and made volumes 5% too small, on average. Its competing phases and elements may have used any of our builds. Put on one zero, their energies agreed within 0.13 meV per atom in nine of ten, but about one magnetic run in fifty ended in another state."}, "notes": ["The hull is built from a list of measured and predicted phases of these elements, in the same method. Most of those were relaxed by a learned potential and then loosely by DFT, which in a few left the potential's cell as it was.", "In our tests the cohesive energies of 22 transition metals missed by 0.4 eV per atom on average, and a compound carries its elements' errors in proportion.", "The formation energy leaves out zero-point energy, which matters with so much hydrogen.", "The cohesive energy is relative to free atoms, and not to free molecules.", "An organic compound can lie far above the hull and still keep, since its bonds change only over high barriers.", "The groups are judged by their atoms' distances, and leave out bonds to metals.", "A label such as H1 counts that element's sites, in the structure's order.", "Our list of phases has no other structure of this formula, so none was compared.", "Without a U, the gap in r²SCAN+rVV10 of a compound with moments on an open d shell can be several times too narrow.", "r²SCAN+rVV10 can choose the wrong magnetic order, or give one to a crystal that really has none."], "caution": "Some of these results are doubtful; see the notes after them.", "values": {"formation_energy_eV_per_atom": -0.637, "energy_above_hull_meV_per_atom": 201, "cohesive_energy_eV_per_atom": 4.85, "band_gap_eV": 1.73, "gap_is_direct": true, "least_direct_gap_eV": 1.73, "density_g_per_cm3": 1.92, "volume_Å3_per_atom": 9.11, "magnetic_order": "ferromagnetic", "kind_of_order_is_decided_in_this_method": false, "net_moment_μB_per_formula_unit": 3.0, "covalent_groups_of_non_metals_per_formula_unit": {"C6H3FNO2": 2, "H2O": 4}, "dimensions_of_bonding": 0, "is_polar": false, "nearest_neighbours_Å": {"H–O": 0.98, "H–C": 1.08, "C–O": 1.26, "C–F": 1.33, "N–C": 1.33, "C–C": 1.38, "Co–O": 2.09}, "neighbours": {"N": "2 C at 1.33 and 1.34 Å (119° apart) and 1 Co at 2.10 Å", "H1, H2 and H3": "1 C at 1.08 to 1.09 Å", "H4 and H5": "1 O at 0.98 Å, facing 1 O at 1.72 to 1.73 Å (O–H···O 162 to 174°)", "Co": "4 O at 2.09 Å and 2 N at 2.10 Å [CoO₄N₂ octahedron]", "C1 and C2": "1 H at 1.08 to 1.09 Å, 1 N at 1.33 to 1.34 Å and 1 C at 1.38 to 1.39 Å (N–C–C 121 to 123°)", "C3": "2 O at 1.26 Å (125° apart) and 1 C at 1.50 Å", "C4": "3 C (2 at 1.39 and 1 at 1.50 Å)", "C5": "1 F at 1.33 Å and 2 C at 1.38 Å", "C6": "1 H at 1.09 Å and 2 C at 1.38 and 1.39 Å (C–C–C 116°)", "O1 and O2": "1 C at 1.26 Å", "O3": "2 H at 0.98 Å (106° apart) and 1 Co at 2.09 Å", "F": "1 C at 1.33 Å"}, "lowest_mixture_of_other_formulas": [{"formula": "NH4HCO3", "space_group": "Pccn", "share_of_atoms": 0.385, "formation_energy_eV_per_atom": -0.965, "structure_is_from": "the Materials Project"}, {"formula": "C", "share_of_atoms": 0.256}, {"formula": "CoF2·4H2O", "space_group": "Pca2_1", "share_of_atoms": 0.192, "formation_energy_eV_per_atom": -1.322, "structure_is_by_analogy": true}, {"formula": "NH4HF2", "space_group": "Pmna", "share_of_atoms": 0.103, "formation_energy_eV_per_atom": -1.183, "structure_is_from": "the Materials Project"}, {"formula": "CoCO3", "space_group": "R-3c", "share_of_atoms": 0.064, "formation_energy_eV_per_atom": -1.426, "structure_is_from": "the Materials Project"}], "energy_above_that_mixture_meV_per_atom": 201}, "measured": ["Measured at an unlisted temperature: a = 14.837 Å, b = 6.834 Å, c = 8.411 Å and β = 117.77° (Cui et al., RSC Adv., 2015; COD 7219224). The relaxed volume is 5.8% smaller. In the measured cell, the relaxed fractional coordinates put every atom but H within 0.14 Å of its measured place, and every H within 0.27 Å. A measured place of H is often rough, above all where it was found with X-rays, which hardly see H and put it too near the atom that it is bonded to.", "Measured: volume 9.67 Å³/atom (293 K, diffraction)."], "structure": {"cell": {"a": 14.632, "b": 6.542, "c": 8.364, "beta": 117.4}, "sites": [["N", "4i", 0.1392, 0, 0.2408], ["H", "4i", 0.0679, 0, 0.405], ["H", "4i", 0.2275, 0, 0.1028], ["H", "4i", 0.3992, 0, 0.6801], ["H", "8j", 0.0881, 0.1712, 0.8245], ["H", "8j", 0.1026, 0.3244, 0.9787], ["Co", "2a", 0, 0, 0], ["C", "4i", 0.1411, 0, 0.4019], ["C", "4i", 0.2288, 0, 0.2338], ["C", "4i", 0.2259, 0, 0.7376], ["C", "4i", 0.2323, 0, 0.5633], ["C", "4i", 0.3215, 0, 0.3893], ["C", "4i", 0.3261, 0, 0.5584], ["O", "4i", 0.1365, 0, 0.7243], ["O", "4i", 0.3082, 0, 0.8832], ["O", "8j", 0.0534, 0.2291, 0.8907], ["F", "4i", 0.4074, 0, 0.3711]], "relaxed_in": "r²SCAN+rVV10", "before_relaxation": {"source": "a measured one from the Crystallography Open Database", "space_group": "C2/m", "cell": {"a": 14.837, "b": 6.834, "c": 8.411, "beta": 117.77}, "sites": [["N", "4i", 0.1415, 0, 0.2468], ["H", "4i", 0.0848, 0, 0.4138], ["H", "4i", 0.23, 0, 0.1273], ["H", "4i", 0.3898, 0, 0.664], ["H", "8j", 0.087, 0.188, 0.843], ["H", "8j", 0.0952, 0.2883, 0.9723], ["Co", "2a", 0, 0, 0], ["C", "4i", 0.1459, 0, 0.4079], ["C", "4i", 0.2306, 0, 0.2383], ["C", "4i", 0.2324, 0, 0.7449], ["C", "4i", 0.2366, 0, 0.5692], ["C", "4i", 0.3216, 0, 0.3936], ["C", "4i", 0.3273, 0, 0.5604], ["O", "4i", 0.1463, 0, 0.7367], ["O", "4i", 0.316, 0, 0.8874], ["O", "8j", 0.0543, 0.2191, 0.8911], ["F", "4i", 0.4062, 0, 0.3729]]}}, "notes_on_the_results": {"notes": ["DFT reaches this structure both by itself and after a learned potential has taken the relaxation's first steps. No distortion of lower symmetry was looked for, except any that an order of spins or orbitals brings, so the crystal may be unstable against one.", "Another state ties with parallel spins, which are shown by convention.", "The lowest orders that were compared lie within 1 meV per magnetic atom of each other, so in this method the crystal would order only below about 10 K, if at all, unless other pairs of spins couple more strongly.", "Its volume ends 6% smaller than in the measured structure from which it began. The calculation leaves out thermal and zero-point expansion.", "The strongest bonds, judged by their lengths, form separate CoC₁₂O₈N₂H₁₄F₂ groups, and the shortest contact between those is H–O at 1.72 Å. Between atoms other than H it is F–F at 2.57 Å.", "The formation energy is relative to N₂ molecules, H₂ molecules, ferromagnetic fcc Co (lower in r²SCAN+rVV10 than its usual form), graphite, O₂ molecules and F₂ molecules.", "The magnetic order is undecided, since the lowest states are too close to rank with confidence.", "The band gap is direct, at Γ. Both edges of the gap belong to the minority spin. The conduction bands are as low at the zone-boundary point k = (0, 0, 0.5), to within 0.01 eV. Here k is in the reciprocal axes of the conventional cell."]}, "run_times": {"relaxation_and_ground_state": ["The learned potential PET-OMat, first guess at the structure, which DFT may not use (39 atoms): 19 s on 4 vCPUs (AMD EPYC).", "r²SCAN+rVV10 single point, 13 runs: from 6 s (39 atoms, 30 k-points, light settings) to 25 s (39 atoms, 128 k-points, spin-polarised) on 16 vCPUs (AMD EPYC), summing to 2.9 min.", "r²SCAN+rVV10 relaxation, 8 runs (spin-polarised): from 13 s (39 atoms, 30 k-points, 2 steps) to 44 s (39 atoms, 30 k-points, 12 steps) on 16 vCPUs (AMD EPYC), summing to 3.6 min.", "r²SCAN+rVV10 single point with band energies, 2 runs (39 atoms, 128 k-points, spin-polarised): 25 s (bands at 39 k-points) and 37 s (bands at 85 k-points) on 16 vCPUs (AMD EPYC).", "r²SCAN+rVV10 single point (39 atoms, 128 k-points, spin-polarised): 65 s on 16 vCPUs (AMD EPYC).", "Together these used 2.3 vCPU-hours."]}}